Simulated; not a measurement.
{"formula": "ScFe4P2", "space_group": "P4_2/mnm", "property": "orbital make-up of the electronic states", "method": {"name": "r²SCAN, with Löwdin's projections of the states", "program": "our DFT code", "known_error": "In our tests on 61 crystals, our DFT code and VASP agreed within 0.05 eV on a centre and 1 point on a share nine times in ten, but another choice of orbitals often changes a share by 10 to 60% of itself, and typically moves a centre by 0.1 eV, or by 0.3 for an early metal's d and 0.7 for a metal's p."}, "notes": ["Our DFT code projects the states on free atoms' orbitals, made orthogonal by Löwdin's method, and our own script averages over energy, so counts and shares are approximate.", "A shell's centre is the mean energy of the middle 80% of its filled states, over all its element's atoms, and its marks are the means around their 10% and 90% points. Its count includes its share of the bonds, so a formally empty shell has one too.", "Energies are from the Fermi level, and states are counted down to −12 eV, or −17 for Sc 3d and P 3p. A shell may have gaps between its marks, so its centre is a mean and needn't be a level. Weight in a distant band can pull a mark far out, and the centre too.", "Densities of states are of both spins, and are converged to about 5%, except beside narrow peaks and in dips. Those at the Fermi level are averaged over about 0.1 eV, so beside a steep edge they take in its tail.", "The rest of the states lies in shells that aren't named, such as most elements' outer s, or in no orbital, as between the atoms. Most metals' empty p shells aren't projected on, so their neighbours' counts and shares take in part of that weight.", "The d shell of Sc is wide enough to take in part of the neighbours' states, so its weight in the filled states and at the Fermi level can be too high.", "The remaining notes are on the crystal's structure and ground state.", "r²SCAN puts the magnetic metals Cr, Fe and Co too low in energy beside many of their compounds, so one that has been made can seem unstable, most of all where that element is among its competing phases.", "r²SCAN can give a metal moments that are too large, or that the real one lacks, and can choose the wrong order."], "structure": {"cell": {"a": 7.197, "c": 3.529}, "sites": [["Sc", "2a", 0, 0, 0], ["Fe", "8i", 0.1611, 0.5863, 0], ["P", "4f", 0.2914, 0.2914, 0]], "relaxed_in": "r²SCAN", "starting_structure": "a calculated one from the Materials Project"}, "values": {"filled_shells": {"Sc 3d": {"electrons_per_atom": 2.0, "centre_eV": -2.48, "lower_mark_eV": -7.5, "upper_mark_eV": -0.5}, "Fe 3d": {"electrons_per_atom": 6.8, "centre_eV": -2.84, "lower_mark_eV": -5.1, "upper_mark_eV": -0.9}, "P 3p": {"electrons_per_atom": 4.0, "centre_eV": -4.96, "lower_mark_eV": -6.9, "upper_mark_eV": -1.5}}, "states_at_the_fermi_level_per_eV_per_atom": 0.62, "mean_states_per_eV_per_atom_in_ranges_from_the_fermi_level": {"−1.5 to 0 eV": 0.74, "−0.3 to 0 eV": 0.51, "0 to 0.3 eV": 0.6, "0 to 1.5 eV": 0.7}, "shares_at_the_fermi_level_percent": {"Fe 3d": 75, "P 3p": 10, "Sc 3d": 8, "the rest": 7}, "states_at_the_fermi_level_per_eV_per_atom_of_its_element": {"Sc 3d": 0.34, "Fe 3d": 0.82, "P 3p": 0.23}}, "ground_state": {"method": "r²SCAN", "program": "our DFT code", "energy_above_hull_meV_per_atom": 19, "magnetic_order": "ferromagnetic"}, "notes_on_the_results": {"notes": ["Within 1.5 eV of the Fermi level the density of states, per eV and atom and averaged over about 0.1 eV, is highest (1.29) at the lower end of that range. Within 1.5 eV of the Fermi level it is lowest (0.44) at +0.40 eV."]}, "run_times": {"this_property": ["Our DFT code, r²SCAN single point with density of states (14 atoms, 250 k-points, 1,539-point k-mesh for the density of states, spin-polarised): 29 s on 16 vCPUs (AMD EPYC)."]}}